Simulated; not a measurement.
{"formula": "MnCuGa", "space_group": "P-62m", "property": "Bader charges", "method": {"name": "r²SCAN, with Bader's analysis of the density", "program": "our DFT code", "known_error": "In our tests on over 100 crystals, our DFT code's and VASP's mean charges of an element differed by 0.01 e in the median, and by about 0.3 e at most, in perchlorates, where our DFT code's match a calculation with all the electrons."}, "notes": ["Sites are numbered by element in the order of the structure's list, and are given only where an element's atoms differ by 0.05 e or more.", "A Bader charge is not an oxidation state: in a salt it's usually smaller, and in an alloy it also counts how the atoms share the space.", "Our own script averages the atoms' charges, and gives any maximum of the density on a bond between two like atoms of a non-metal or metalloid to those atoms.", "Electrons between the atoms, as in an electride, count as an atom's unless the density has a maximum there.", "The remaining notes are on the crystal's structure and ground state.", "r²SCAN can give a metal moments that are too large, or that the real one lacks, and can choose the wrong order.", "r²SCAN's large moments on Mn made several metals' volumes over 5% too large in our tests."], "caution": "The crystal's structure or ground state is in some doubt; see the notes after the results.", "values": {"mean_charges_e": {"Mn": 0.62, "Cu": -0.49, "Ga": -0.12}, "charges_of_unlike_sites_e": {"Cu1": -0.44, "Cu2": -0.52}, "mean_basin_volumes_Å3": {"Mn": 12.2, "Cu": 14.0, "Ga": 15.1}}, "structure": {"cell": {"a": 7.045, "c": 2.88}, "sites": [["Mn", "3f", 0.3699, 0, 0], ["Cu", "1a", 0, 0, 0], ["Cu", "2d", "1/3", "2/3", 0.5], ["Ga", "3g", 0.7035, 0, 0.5]], "relaxed_in": "r²SCAN", "starting_structure": "a calculated one from the Alexandria database"}, "ground_state": {"method": "r²SCAN", "program": "our DFT code", "energy_above_hull_meV_per_atom": 32, "magnetic_order": "antiferromagnetic"}, "notes_on_the_results": {"notes": ["The remaining notes are on the crystal's structure and ground state.", "The crystal lies 32 meV per atom above another structure of this formula, one from Alexandria in space group P6_3/mmc.", "In its magnetic order, a distortion strains the crystal by up to 0.3% and shifts atoms by up to 0.02 Å, which is averaged out in the structure that is given."]}, "run_times": {"this_property": ["Our DFT code, r²SCAN single point with Bader charges (18 atoms, 408 k-points, spin-polarised): 4.0 min on 16 vCPUs (Intel Xeon)."]}}